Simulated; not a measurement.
{"formula": "CdZnS2", "space_group": "Pna2_1", "property": "spontaneous polarisation and its reversal", "method": {"name": "r²SCAN, by the Berry phase along a path from a relaxed non-polar structure, at 0 K", "program": "The DFT code, with our own scripts for that structure, the path, the branch and the barrier", "known_error": "In our tests on 22 ferroelectric phases, the polarisation at 0 K was typically 28% from the one measured at finite temperature and usually too high, by half or more in all five with barriers under 5 meV per atom. At worst it was 6.6 times the measured one in SrBi₂Ta₂O₉ and 3.5 times in Sn₂P₂S₆, or 1.9 and 2.3 times other published values, which we took up only after seeing those misses. No measurement tests the barrier or the field."}, "notes": ["The polarisation is the change from the reference, a non-polar structure halfway to the reversed crystal, on the one branch that the Berry phase follows over 7 points of a path from there to the crystal, which are interpolated and not relaxed. It is the charge that this route carries, and one that moves other atoms, or turns whole molecules, can give another size or the opposite sign.", "The reference was relaxed with its symmetry held, and is given with its own axes, origin and order of sites.", "The shifts of the crystal's sites run from the reference to the crystal, and are measured from the mean of the S atoms.", "The reference is the top of the path. Another route could be easier.", "The ideal field comes from the path's steepest slope of the energy against the polarisation, with the whole crystal turning over at once. Real crystals switch at far lower fields, by moving the walls between domains, if they don't break down first.", "Of six far references that were found, DFT was given only the two that a learned potential, PET-OMat, chose after relaxing each itself. No value here is the potential's.", "References were sought only in the crystal's primitive cell. An antipolar order that needs a larger cell wasn't tried, and could lie far lower, even below the crystal.", "Beside a near reference, a far one is taken for the top of the polar well only where a firm path with a low barrier leads to it.", "The remaining notes are on the crystal's structure and ground state.", "The gap in r²SCAN is typically 20 to 30% too narrow, by our tests."], "caution": "Some of these results are doubtful; see the notes after them.", "values": {"spontaneous_polarisation_μC_per_cm2": 57.7, "switching_barrier_upper_bound_meV_per_atom": 141, "polar_well_depth_upper_bound_meV_per_atom": 141, "ideal_switching_field_upper_bound_MV_per_cm": 29.8, "its_components_along_the_axes_μC_per_cm2": {"c": -57.7}, "quanta_between_branches_μC_per_cm2": {"c": 29.2}, "shifts_along_the_polarisation_Å": {"Cd": 0.81, "Zn": 0.81, "S1": -0.1, "S2": 0.1}, "reference_band_gap_eV": 1.7, "reference_energy_above_the_crystal_meV_per_atom": 141, "reference_structure": {"space_group": "Pnma", "cell": {"a": 7.176, "b": 5.825, "c": 8.381}, "sites": [["Cd", "4c", 0.0859, 0.25, 0.1198], ["Zn", "4c", 0.0789, 0.25, 0.6286], ["S", "4c", 0.4033, 0.25, 0.6389], ["S", "4c", 0.4323, 0.25, 0.1127]]}}, "structure": {"cell": {"a": 6.866, "b": 7.988, "c": 6.5}, "sites": [["Cd", "4a", 0.0876, 0.1235, 0], ["Zn", "4a", 0.0781, 0.6261, -0.0003], ["S", "4a", 0.0678, 0.6115, 0.6402], ["S", "4a", 0.097, 0.1386, 0.6083]], "relaxed_in": "r²SCAN", "starting_structure": "a calculated one from the Alexandria database"}, "ground_state": {"method": "r²SCAN", "program": "dft", "energy_above_hull_meV_per_atom": 6, "magnetic_order": "none"}, "notes_on_the_results": {"notes": ["The path has a gap at every point that was calculated.", "The search went on to far references, which take a large shear, or a shift of over 1.2 Å for some atom or 0.56 Å as a root mean square. Their paths' values are printed only for comparison, since a real crystal may well not switch by so long a route.", "A far one, in space group P2/c, lies 227 meV per atom above the crystal. Its unrelaxed path's barrier is 227 meV per atom, and it carries 0.7 μC/cm².", "A far one, in space group C222_1, lies 132 meV per atom above the crystal. Its unrelaxed path's barrier is 294 meV per atom, and it carries 30.0 μC/cm²."]}, "run_times": {"this_property": ["r²SCAN relaxation, 3 runs (16 atoms, 36 k-points): from 11 s (7 steps) to 30 s (14 steps) on 16 vCPUs (AMD EPYC), summing to 58 s.", "r²SCAN relaxation, 2 runs (16 atoms): 19 s (24 k-points, 4 steps) and 19 s (32 k-points, 2 steps) on 4 vCPUs (AMD EPYC).", "r²SCAN single point, 2 runs (16 atoms, 120 k-points): 19 to 30 s each on 4 vCPUs (AMD EPYC).", "r²SCAN single point (16 atoms, 120 k-points): 9 s on 16 vCPUs (AMD EPYC).", "r²SCAN single point with band energies, 3 runs (16 atoms): from 11 s (36 k-points, bands at 73 k-points) to 16 s (32 k-points, bands at 55 k-points) on 16 vCPUs, summing to 41 s.", "r²SCAN single point with band energies, 3 runs (16 atoms): from 11 s (24 k-points, bands at 4 k-points) to 17 s (32 k-points, bands at 4 k-points) on 4 vCPUs (AMD EPYC), summing to 42 s.", "r²SCAN single point with Berry-phase polarisation, 9 runs (16 atoms): from 80 s to 1.9 min (both of those: 120 k-points) on 4 vCPUs (AMD EPYC), summing to 16 min.", "r²SCAN single point with Berry-phase polarisation, 19 runs (16 atoms, 5×5×5 k-mesh): 41 to 71 s each on 16 vCPUs (AMD EPYC), summing to 18 min.", "The learned potential PET-OMat, screening of polarisation-switching paths (16 atoms, 6 paths): 38 s on 4 vCPUs (AMD EPYC).", "Together these used 6.5 vCPU-hours."]}}